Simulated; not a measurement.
{"formula": "HfZnIn2", "space_group": "P4/mmm", "property": "plasma frequency and Fermi velocity", "method": {"name": "r²SCAN", "program": "The DFT code and BoltzTraP2 26.3.1", "known_error": "In our tests on 28 metals, its plasma frequencies missed the measured ones by 13% in the median and were mostly too high, most of all in the magnets Fe and FeSn, at 1.7 and 2.6 times the measured."}, "notes": ["BoltzTraP2 interpolated the bands from 245 irreducible k-points. The sums over the Fermi surface are at 300 K, without spin–orbit coupling. The plasma frequency is Drude's, unscreened. All electrons are taken to have one mean free path λ, which isn't calculated. Correlations that make electrons heavier are left out."], "structure": {"cell": {"a": 4.299, "c": 4.264}, "sites": [["Hf", "1a", 0, 0, 0], ["Zn", "1c", 0.5, 0.5, 0], ["In", "2e", 0, 0.5, 0.5]], "relaxed_in": "r²SCAN", "starting_structure": "a calculated one from the Alexandria database"}, "values": {"plasma_frequency_eV": 5.59, "rms_fermi_velocity_1e5_m_per_s": 9.41, "resistivity_times_mean_free_path_1e-16_ohm_m2": 16.0, "lowest_plasma_frequency_eV": 5.58, "highest_plasma_frequency_eV": 5.62, "resistivity_times_mean_free_path_along_best_axis_1e-16_ohm_m2": 15.9, "resistivity_times_mean_free_path_along_worst_axis_1e-16_ohm_m2": 16.4}, "ground_state": {"method": "r²SCAN", "program": "dft", "energy_above_hull_meV_per_atom": 35, "magnetic_order": "none"}, "notes_on_the_results": {"notes": ["The plasma frequency is 5.58 eV in the ab plane and 5.62 along c, with a root mean square of 5.59. On their own k-mesh, these sums have 0.27 states per eV and atom at the Fermi level.", "The resistivity times λ is 15.9 × 10⁻¹⁶ Ω m² in the ab plane and 16.4 along c, with a harmonic mean of 16.0."]}, "run_times": {"this_property": ["r²SCAN single point with band energies, 3 runs (4 atoms, 588 k-points): from 9 s (bands at 320 k-points) to 13 s (bands at 245 k-points) on 4 vCPUs, summing to 35 s.", "BoltzTraP2, band interpolation and Boltzmann transport, 2 runs (4 atoms, 2 bands): 6 s (245 irreducible k-points) and 7 s (100 irreducible k-points) on 4 vCPUs (Intel Xeon).", "Together these used 3.2 vCPU-minutes."]}}